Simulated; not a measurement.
{"formula": "Ca4AmN5", "space_group": "I4/m", "property": "magnetic ground state among collinear orders", "method": {"name": "r²SCAN", "program": "dft", "known_error": "On compounds of Ce, Yb and the actinides in our tests, it told rightly whether a magnet has a net moment or is an antiferromagnet in 29 of 41, and gave moments to 30 of 43 that have no magnetic order."}, "notes": ["The moments are spins alone, and a site's is that within a sphere whose radius is about 0.4 of its atom's shortest bond.", "A label such as N1 counts that element's sites, in the structure's order.", "The values with spin–orbit coupling rest on a further run, with no atom moved and the spins started along c. All the others leave it out.", "The polarisation is averaged over about 0.1 eV.", "Nearly all the compounds of Am from which the hull is built are copies of like elements' compounds, so a missing competing phase is likelier than usual.", "A partly filled 5f shell has several states in r²SCAN, and a calculation can end in one that is up to 0.1 eV per atom above the lowest, with another gap and another ranking of the magnetic orders. In our tests, r²SCAN's volumes for metals with moments on americium ran from 4 to 15% too large. In our tests against measurement, r²SCAN bound trivalent americium too weakly, by about 0.8 eV for each Am atom, and tetravalent by 0.4. So it can make americium divalent where it really isn't.", "The moments on americium are the spins alone, without the orbital moment. In trivalent americium, the usual kind, the orbital moment cancels the spin, so americium may really have no moment.", "r²SCAN can give a metal moments that are too large, or that the real one lacks, and can choose the wrong order."], "caution": "Some of these results are doubtful; see the notes after them.", "values": {"magnetic_order": "ferromagnetic", "kind_of_order_is_decided_in_this_method": true, "net_moment_μB_per_formula_unit": 2.0, "magnetisation_T": 0.16, "site_moments_μB": {"Am": 3.16, "N1": -0.34, "N2": -0.28}, "spin_polarisation_at_fermi_level_percent": 100, "whole_band_gap_of_the_insulating_spin_eV": 2.36, "with_spin_orbit": {"sizes_of_spin_moments_μB": {"Am": 2.77, "N": 0.23}, "net_spin_moment_μB_per_formula_unit": 1.93}, "without_it_on_the_same_k_points": {"sizes_of_spin_moments_μB": {"Am": 3.16, "N": 0.29}, "net_spin_moment_μB_per_formula_unit": 2.0}, "list_of_orders": [{"order": "parallel spins", "energy_meV_per_magnetic_atom": 0}, {"order": "spins opposed in none of the Am–Am pairs at 4.90 Å and half at 5.98 Å", "energy_meV_per_magnetic_atom": 5.1}, {"order": "spins opposed in none of the Am–Am pairs at 4.90 Å and 3/4 at 5.98 Å", "energy_meV_per_magnetic_atom": 14.4}, {"order": "spins opposed in none of the Am–Am pairs at 4.90 Å and all at 5.98 Å", "energy_meV_per_magnetic_atom": 19.9}, {"order": "spins opposed in all of the Am–Am pairs at 4.90 Å and half at 5.98 Å", "energy_meV_per_magnetic_atom": 61}]}, "structure": {"cell": {"a": 7.709, "c": 4.897}, "sites": [["Ca", "8h", 0.2032, 0.3988, 0], ["Am", "2a", 0, 0, 0], ["N", "2b", 0, 0, 0.5], ["N", "8h", 0.0807, 0.7412, 0]], "relaxed_in": "r²SCAN", "starting_structure": "a guess, made by putting other elements into another crystal's structure, with its cell estimated from like compounds, by learned potentials and a fit to DFT's volumes"}, "ground_state": {"method": "r²SCAN", "program": "dft", "energy_above_hull_meV_per_atom": 32}, "notes_on_the_results": {"notes": ["By their coarse meshes of k-points, the list's energies can be several meV off.", "The pairs that N bridges at over 140° are Am–N–Am at 4.90 Å (180°).", "This is the lowest state found from seven collinear starts. The list's distances and energies, per Am, are from rougher runs with fewer k-points, on the structure relaxed from parallel spins. With the two compared states relaxed and with the full k-points, the best other state lies 5.1 meV per Am higher.", "It is a half-metal, with its gap in the minority spin. DFT can miss strong correlation in the 5f bands of americium, so the real states at the Fermi level may be quite different."]}}